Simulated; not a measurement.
{"formula": "MnWO4", "space_group": "P2/c", "property": "magnetic ground state among collinear orders", "method": {"name": "r²SCAN+U (U = 1.7 eV on Mn and 3 eV on W)", "program": "dft", "known_error": "On oxides and halides with a U in our tests, it told rightly whether a magnet has a net moment or is an antiferromagnet in 158 of 184, missed measured ordered moments by 0.3 μB on average, and gave an order to 10 of 11 that really have none."}, "notes": ["The moments are spins alone, and a site's is that within a sphere whose radius is about 0.4 of its atom's shortest bond.", "The values with spin–orbit coupling rest on a further run, with no atom moved and the spins started along c. All the others leave it out.", "In our tests on oxides of divalent Mn or Ni, the gap in r²SCAN with a U was mostly too narrow, by up to 1.8 eV."], "caution": "Some of these results are doubtful; see the notes after them.", "values": {"magnetic_order": "antiferromagnetic", "kind_of_order_is_decided_in_this_method": true, "net_moment_μB_per_formula_unit": 0.0, "site_moments_μB": {"Mn": [4.18, -4.18]}, "with_spin_orbit": {"sizes_of_spin_moments_μB": {"Mn": 4.18}}, "without_it_on_the_same_k_points": {"sizes_of_spin_moments_μB": {"Mn": 4.18}}, "list_of_orders": [{"order": "the ground state's order (spins opposed in none of the Mn–Mn pairs at 3.26 Å, all at 4.82 Å and half at 5.78 Å)", "energy_meV_per_magnetic_atom": -5.9}, {"order": "spins opposed in half of the Mn–Mn pairs at 3.26 Å, all at 4.82 Å and 1/4 at 5.78 Å", "energy_meV_per_magnetic_atom": -4.7}, {"order": "spins opposed in half of the Mn–Mn pairs at 3.26 Å, none at 4.82 Å and 3/4 at 5.78 Å", "energy_meV_per_magnetic_atom": -4.3}, {"order": "spins opposed in half of the Mn–Mn pairs at 3.26 Å, all at 4.82 Å and 3/4 at 5.78 Å", "energy_meV_per_magnetic_atom": -4.1}, {"order": "spins opposed in all of the Mn–Mn pairs at 3.26 Å, none at 4.82 Å and half at 5.78 Å", "energy_meV_per_magnetic_atom": -4.1}, {"order": "parallel spins", "energy_meV_per_magnetic_atom": 0}]}, "structure": {"cell": {"a": 4.824, "b": 5.771, "c": 5, "beta": 91.1}, "sites": [["Mn", "2e", 0, 0.1816, 0.25], ["W", "2f", 0.5, 0.6799, 0.25], ["O", "4g", 0.2483, 0.1263, 0.6048], ["O", "4g", 0.2898, 0.3969, 0.0578]], "relaxed_in": "r²SCAN+U (U = 1.7 eV on Mn and 3 eV on W)", "starting_structure": "a measured one from the Crystallography Open Database"}, "measured": ["The measured magnetic order is antiferromagnetic, in a collinear up-up-down-down pattern, at low temperature (quoted by Meddar et al., arXiv:1012.0251, 2010).", "The measured ordered moment of its Mn atoms is 4.6 μB, at a low temperature, by neutron powder diffraction, on a polycrystal (quoted by Zajdel et al., Physical Review B, 2017).", "A real order can be non-collinear, or repeat over a longer distance than any of the few arrangements that are calculated.", "An ordered moment that is measured by neutrons includes the orbital part, and in an antiferromagnet is lowered by zero-point fluctuations of the spins, while a calculated one is the spin within a sphere."], "ground_state": {"method": "r²SCAN+U", "program": "dft", "energy_above_hull_meV_per_atom": 0}, "notes_on_the_results": {"notes": ["By their coarse meshes of k-points, the list's energies can be several meV off.", "One compound that might be among its lowest competing phases, W₂₅O₇₃ (from the Materials Project, space group P2/c, with 196 atoms in its primitive cell), went uncalculated, so the energy above the hull may be too low.", "Spins are parallel out to 4.44 Å, and opposed in all of the Mn–Mn pairs at 4.82 Å and in none at 5.00 Å. The spins form alternating (100) layers, 4.8 Å apart.", "This is the lowest state found from 12 collinear starts. The list's distances and energies, per Mn, are from rougher runs with fewer k-points, on the structure relaxed from parallel spins. With the full k-points, and relaxed only where that promised a gain, this state lies 5.8 meV per Mn below parallel spins. The list leaves out further states, from −3.9 up."]}}